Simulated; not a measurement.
{"material": "HfO2 with Ti on 18.8% of the cation sites, stress-free", "series": ["Fluorite oxides with 6 Ti on cation sites, in a cell of 32 formula units, stress-free: the host changes", "HfO2 with 6 X on cation sites, in a cell of 32 formula units, stress-free: the element X changes", "HfO2 with n Ti on cation sites, in a cell of 32 formula units, stress-free: the number n changes"], "method": "Plane-wave PAW DFT in our DFT code, with static nuclei, in a neutral periodic cell of 32 formula units, Hf26Ti6O64. Structures were searched with the learned potential PET-MAD, which also proposed the steps, and relaxed on r²SCAN+rVV10's forces at the k-point (¼, ¼, ¼). Values in r²SCAN, PBEsol and LDA are each relaxed again in that functional, on its own lattice, and HSE06's are single points on the r²SCAN+rVV10 structures. Energies, gaps and charges are taken on four k-points that include Γ, after a search for lower electronic states, which also tries spin in the main method, and in the others if the gap is narrow. A gap is between the last filled and the first empty level there, a defect's included. The smooth cutoff is centred at 570 eV, or 510 eV in HSE06. The cell's edges are free and its angles held, but for the monoclinic phase's own. The polar phase's long axis is a, its polar and spacer layers alternate along b, and its polar axis is c. Space groups are those of the pure oxides. Each phase was tested for a plateau by relaxing its atoms further, towards 0.001 eV/Å, and then its cell if they moved, and any fall of over 0.5 meV per formula unit was kept. The cations are in one fixed quasi-random arrangement. Coordinations are Hoppe's effective ones, with their weighted bond lengths. The search for the tetragonal phase leans against forms in which Hf and Zr lose their eighth bond, and of two searches for a sevenfold phase, one that keeps it whole is preferred to one that half collapses. Two cells' levels are lined up by the mean electrostatic potential at their O atoms. There is no vibrational, surface or interface energy.", "known_errors": ["The checks against measurements give mean differences, for r²SCAN+rVV10 unless another method is named. Our marks were set beforehand. A value's is in brackets, and changes between compositions or stresses have to be within 50% of their size, with 80% going the right way.", "The polar phase's lattice constants, against measured ones of HfO2 with Ce, Y or Zr and of ZrO2: 0.6% off on 16 values (mark 1%). This met our marks.", "The HSE06 gap, against a film of Hf0.5Zr0.5O2: 6% too high on 1 value (mark 10%). This met our marks.", "The tetragonal phase's energy over the monoclinic's at 0 K, against the heats of that change in hot HfO2 and ZrO2: 28% too high on 2 values (mark 30%); the change is 98% off. This missed our marks.", "Whether the dopants with which one lab found a high remanent polarisation (Y, La, Sr, Ba, Nd, Sm and Er) favour polar over monoclinic HfO2, at 6.25%, more than those with a low one (Al, Ga, In, Mg, Co and Ni): 42 of 42 pairs go the right way. This met our marks. The order within either group wasn't tested.", "Which way HfO2's phases move with more Y, Sr, Ba, Mg or Ce, against experiment: 5 of 6 go the right way. This met our marks. The wrong one is Mg's.", "Other dopants weren't checked, nor the effects of vacancies or strain.", "VASP's r²SCAN+rVV10 differs by 6% on 23 energies (of 36 meV per formula unit on average).", "In undoped crystals, on 33 energies (of 47 meV per formula unit on average), the differences from the RPA are 6% for r²SCAN+rVV10, 33% for r²SCAN, 13% for PBEsol, 35% for LDA and 50% for HSE06.", "A doped cell's stress-free phases are searched twice, the second time harder. So a lower form may remain.", "Another quasi-random arrangement of the dopants changed 84 energies between phases by 24% on average, and 28 meV per formula unit at most."], "doubts": ["Some of these results are doubtful; see the notes after them."], "energy_over_the_polar_phase_meV_per_formula_unit": {"monoclinic (P2₁/c)": {"r²SCAN+rVV10": -59.0, "r²SCAN": -74.4, "PBEsol": -75.7, "LDA": -65.4, "HSE06": -84.1, "methods_agree_on_the_sign": "yes"}, "antipolar orthorhombic (Pbca)": {"r²SCAN+rVV10": -11.4, "r²SCAN": -3.9, "PBEsol": -9.1, "LDA": -13.3, "HSE06": 0.2, "methods_agree_on_the_sign": "too close to tell"}, "tetragonal (P4₂/nmc)": {"r²SCAN+rVV10": 29.0, "r²SCAN": 17.6, "PBEsol": 26.4, "LDA": 35.3, "HSE06": 9.9, "methods_agree_on_the_sign": "yes"}, "non-polar orthorhombic (Pbcn)": {"r²SCAN+rVV10": 6.7, "r²SCAN": -32.4, "PBEsol": 9.6, "LDA": 65.6, "HSE06": -61.5, "methods_agree_on_the_sign": "no"}}, "lowest_of_these": {"r²SCAN+rVV10": "monoclinic", "r²SCAN": "monoclinic", "PBEsol": "monoclinic", "LDA": "monoclinic", "HSE06": "monoclinic"}, "r²SCAN+rVV10_over_the_polar_phase_in_two_other_quasi_random_arrangements_searched_once_meV_per_formula_unit": [{"monoclinic": -55.0, "antipolar": -12.5, "tetragonal": 29.6, "Pbcn": 7.4}, {"monoclinic": -55.2, "antipolar": -12.3, "tetragonal": 16.0, "Pbcn": 6.7}], "changes": {"from": "HfO2, stress-free", "the monoclinic (P2₁/c) phase's energy over the polar phase's, in meV per formula unit": {"r²SCAN+rVV10": -14.8, "r²SCAN": -12.7, "PBEsol": -14.9, "LDA": -15.8, "HSE06": -14.8, "methods_agree_on_the_sign": "yes"}, "the antipolar orthorhombic (Pbca) phase's energy over the polar phase's, in meV per formula unit": {"r²SCAN+rVV10": 8.4, "r²SCAN": 12.1, "PBEsol": 7.6, "LDA": 5.3, "HSE06": 13.6, "methods_agree_on_the_sign": "yes"}, "the tetragonal (P4₂/nmc) phase's energy over the polar phase's, in meV per formula unit": {"r²SCAN+rVV10": -52.3, "r²SCAN": -65.1, "PBEsol": -48.9, "LDA": -33.0, "HSE06": -67.3, "methods_agree_on_the_sign": "yes"}, "the non-polar orthorhombic (Pbcn) phase's energy over the polar phase's, in meV per formula unit": {"r²SCAN+rVV10": -59.2, "r²SCAN": -52.8, "PBEsol": -53.0, "LDA": -57.4, "HSE06": -57.4, "methods_agree_on_the_sign": "yes"}, "the polar phase's gap, in eV": {"r²SCAN+rVV10": -1.88, "r²SCAN": -1.84, "PBEsol": -1.66, "LDA": -1.67, "HSE06": -1.79, "methods_agree_on_the_sign": "yes"}, "the polar phase's last filled and first empty levels, in eV": {"HSE06": [0.09, -1.71]}}, "phases": {"polar orthorhombic (Pca2₁)": {"search": "PET-MAD relaxed 51 starts, of which 51 kept this phase, and r²SCAN+rVV10 refined 2.", "r²SCAN+rVV10": {"a_b_c_A": [5.208, 4.959, 5.003], "volume_per_cation_site_A3": 32.31, "by_element": {"Ti": {"coordination": 5.9, "bond_A": 2.011, "bader_charge_e": 2.35}, "Hf": {"coordination": 6.7, "bond_A": 2.123, "bader_charge_e": 2.73}, "O": {"coordination": 3.3, "bond_A": 2.098, "bader_charge_e": -1.33}}, "mean_anion_shifts_from_fluorite_A": {"tetragonal_along_a": 0.369, "polar_along_c": 0.274, "antipolar_along_c": 0.282}, "rms_shift_from_the_pure_phase_A": 0.08}, "r²SCAN": {"a_b_c_A": [5.251, 4.973, 5.023]}, "PBEsol": {"a_b_c_A": [5.203, 4.959, 5.0]}, "LDA": {"a_b_c_A": [5.145, 4.917, 4.952]}, "gap_eV": {"r²SCAN+rVV10": 3.1, "r²SCAN": 3.14, "PBEsol": 2.72, "LDA": 2.7, "HSE06": 4.35}}, "monoclinic (P2₁/c)": {"search": "PET-MAD relaxed 51 starts, of which 51 kept this phase, and r²SCAN+rVV10 refined 2.", "r²SCAN+rVV10": {"a_b_c_A": [5.237, 5.04, 5.127], "angles_deg": [90.0, 90.0, 99.3], "volume_per_cation_site_A3": 33.38, "by_element": {"Ti": {"coordination": 5.8, "bond_A": 2.001, "bader_charge_e": 2.35}, "Hf": {"coordination": 6.7, "bond_A": 2.119, "bader_charge_e": 2.72}, "O": {"coordination": 3.4, "bond_A": 2.097, "bader_charge_e": -1.32}}}, "r²SCAN": {"a_b_c_A": [5.27, 5.063, 5.127], "angles_deg": [90.0, 90.0, 99.5]}, "PBEsol": {"a_b_c_A": [5.241, 5.044, 5.124], "angles_deg": [90.0, 90.0, 99.7]}, "LDA": {"a_b_c_A": [5.18, 4.994, 5.089], "angles_deg": [90.0, 90.0, 99.7]}, "gap_eV": {"r²SCAN+rVV10": 3.27, "r²SCAN": 3.31, "PBEsol": 2.9, "LDA": 2.88, "HSE06": 4.5}, "last_filled_and_first_empty_levels'_shifts_from_the_polar_phase_eV": {"HSE06": [0.06, 0.21]}}, "antipolar orthorhombic (Pbca)": {"search": "PET-MAD relaxed 51 starts, of which 51 kept this phase, and r²SCAN+rVV10 refined 2.", "r²SCAN+rVV10": {"a_b_c_A": [5.171, 4.934, 5.003], "volume_per_cation_site_A3": 31.92, "by_element": {"Ti": {"coordination": 6.5, "bond_A": 2.04, "bader_charge_e": 2.36}, "Hf": {"coordination": 6.8, "bond_A": 2.126, "bader_charge_e": 2.73}, "O": {"coordination": 3.4, "bond_A": 2.105, "bader_charge_e": -1.33}}}, "r²SCAN": {"a_b_c_A": [5.181, 4.949, 5.018]}, "PBEsol": {"a_b_c_A": [5.17, 4.933, 5.001]}, "LDA": {"a_b_c_A": [5.128, 4.891, 4.955]}, "gap_eV": {"r²SCAN+rVV10": 3.05, "r²SCAN": 3.02, "PBEsol": 2.67, "LDA": 2.7, "HSE06": 4.3}, "last_filled_and_first_empty_levels'_shifts_from_the_polar_phase_eV": {"HSE06": [-0.09, -0.14]}}, "tetragonal (P4₂/nmc)": {"search": "PET-MAD relaxed 59 starts, of which 59 kept this phase, and r²SCAN+rVV10 refined 9.", "r²SCAN+rVV10": {"a_b_c_A": [5.219, 5.016, 5.016], "volume_per_cation_site_A3": 32.83, "by_element": {"Ti": {"coordination": 5.0, "bond_A": 1.931, "bader_charge_e": 2.35}, "Hf": {"coordination": 6.3, "bond_A": 2.117, "bader_charge_e": 2.73}, "O": {"coordination": 3.0, "bond_A": 2.075, "bader_charge_e": -1.33}}, "rms_shift_from_the_pure_phase_A": 0.32, "share_of_Hf_and_Zr_with_eight_bonds_of_those_that_vacancies_allow": 0.5}, "r²SCAN": {"a_b_c_A": [5.266, 5.045, 5.028]}, "PBEsol": {"a_b_c_A": [5.214, 5.016, 5.017]}, "LDA": {"a_b_c_A": [5.135, 4.98, 4.969]}, "gap_eV": {"r²SCAN+rVV10": 3.45, "r²SCAN": 3.52, "PBEsol": 3.05, "LDA": 2.99, "HSE06": 4.72}, "last_filled_and_first_empty_levels'_shifts_from_the_polar_phase_eV": {"HSE06": [-0.11, 0.26]}}, "non-polar orthorhombic (Pbcn)": {"search": "PET-MAD relaxed 51 starts, of which 51 kept this phase, and r²SCAN+rVV10 refined 2.", "r²SCAN+rVV10": {"a_b_c_A": [5.671, 4.84, 5.14], "volume_per_cation_site_A3": 35.27, "by_element": {"Ti": {"coordination": 5.5, "bond_A": 1.963, "bader_charge_e": 2.38}, "Hf": {"coordination": 5.8, "bond_A": 2.075, "bader_charge_e": 2.74}, "O": {"coordination": 2.8, "bond_A": 2.05, "bader_charge_e": -1.33}}}, "r²SCAN": {"a_b_c_A": [5.698, 4.844, 5.157]}, "PBEsol": {"a_b_c_A": [5.673, 4.843, 5.135]}, "LDA": {"a_b_c_A": [5.605, 4.818, 5.085]}, "gap_eV": {"r²SCAN+rVV10": 3.68, "r²SCAN": 3.64, "PBEsol": 3.28, "LDA": 3.34, "HSE06": 4.94}, "last_filled_and_first_empty_levels'_shifts_from_the_polar_phase_eV": {"HSE06": [-0.34, 0.25]}}}, "r²SCAN+rVV10_structure_of_the_polar_phase": {"cell_A": [[10.417, 0.0, 0.0], [0.0, 9.918, 0.0], [0.0, 0.0, 10.006]], "fractional_positions": {"Ti": "0.0209 0.0042 0.0009; 0.2324 0.5064 0.2521; 0.4856 0.2492 0.2536; 0.5174 0.5052 0.5030; 0.4821 0.7439 0.7453; 0.7279 0.4996 0.2612", "Hf": "0.0154 0.0080 0.4991; 0.9854 0.2420 0.2484; 0.9837 0.2402 0.7520; 0.0199 0.5114 0.0018; 0.0146 0.5076 0.4969; 0.9860 0.7424 0.2482; 0.9835 0.7414 0.7474; 0.2363 0.0120 0.2488; 0.2338 0.0064 0.7531; 0.2668 0.2449 0.0035; 0.2659 0.2449 0.4998; 0.2359 0.5108 0.7474; 0.2710 0.7407 0.9968; 0.2661 0.7374 0.4962; 0.5154 0.0091 0.0024; 0.5128 0.0101 0.4968; 0.4836 0.2419 0.7497; 0.5177 0.5112 0.9972; 0.4831 0.7363 0.2504; 0.7329 0.0109 0.2470; 0.7342 0.0063 0.7528; 0.7661 0.2417 0.9983; 0.7647 0.2415 0.5009; 0.7316 0.5133 0.7477; 0.7665 0.7410 0.0048; 0.7606 0.7384 0.4964", "O": "0.1366 0.1473 0.1264; 0.1155 0.1466 0.3754; 0.1346 0.1457 0.6263; 0.1122 0.1404 0.8800; 0.0698 0.4131 0.1839; 0.1856 0.4132 0.4259; 0.0662 0.4112 0.6790; 0.1863 0.4117 0.9275; 0.1456 0.6405 0.1295; 0.1130 0.6434 0.3744; 0.1325 0.6456 0.6241; 0.1182 0.6498 0.8758; 0.0654 0.9141 0.1731; 0.1827 0.9093 0.4259; 0.0681 0.9101 0.6789; 0.1813 0.9139 0.9362; 0.3918 0.1209 0.1320; 0.3669 0.1120 0.3765; 0.3829 0.1019 0.6278; 0.3643 0.1068 0.8794; 0.3158 0.3517 0.1907; 0.4407 0.3491 0.4340; 0.3163 0.3394 0.6806; 0.4347 0.3418 0.9298; 0.3888 0.6076 0.1201; 0.3564 0.6028 0.3654; 0.3909 0.6039 0.6164; 0.3712 0.6053 0.8681; 0.3213 0.8473 0.1724; 0.4301 0.8404 0.4265; 0.3181 0.8317 0.6846; 0.4355 0.8408 0.9200; 0.6358 0.1473 0.1254; 0.6101 0.1526 0.3711; 0.6320 0.1391 0.6242; 0.6151 0.1457 0.8750; 0.5631 0.3997 0.1874; 0.6841 0.4154 0.4306; 0.5661 0.4100 0.6703; 0.6832 0.4122 0.9266; 0.6428 0.6309 0.1328; 0.6063 0.6363 0.3806; 0.6293 0.6461 0.6255; 0.6136 0.6527 0.8739; 0.5674 0.9062 0.1784; 0.6804 0.9122 0.4300; 0.5614 0.8995 0.6836; 0.6862 0.9142 0.9361; 0.8887 0.1079 0.1203; 0.8644 0.1050 0.3734; 0.8829 0.1042 0.6242; 0.8647 0.1076 0.8735; 0.8121 0.3527 0.1867; 0.9338 0.3364 0.4326; 0.8142 0.3396 0.6818; 0.9347 0.3425 0.9341; 0.8936 0.6138 0.1196; 0.8569 0.6006 0.3657; 0.8812 0.6046 0.6201; 0.8668 0.6111 0.8726; 0.8156 0.8406 0.1840; 0.9322 0.8361 0.4323; 0.8149 0.8379 0.6806; 0.9375 0.8532 0.9331"}}, "notes_on_the_results": {"doubts": ["The cell that is listed as tetragonal is so only on average. It has distorted with the cell's own period, and only 50% of the Hf and Zr that could have eight bonds keep them. An undistorted tetragonal phase would lie higher."]}, "run_times": ["one phase's search with PET-MAD, and its r²SCAN+rVV10 relaxations in our DFT code, 15 runs (96 atoms): 186 to 642 s each on 4 vCPUs (AMD EPYC, Intel Xeon).", "one phase's search with PET-MAD, and its r²SCAN+rVV10 relaxations in our DFT code, 5 runs (96 atoms): 159 to 508 s each on 8 vCPUs (AMD EPYC).", "tighter r²SCAN+rVV10 relaxations of the phases in our DFT code, 15 runs (96 atoms): 81 to 271 s each on 8 vCPUs (Intel Xeon).", "r²SCAN+rVV10 single points in our DFT code, with a search for lower electronic states and Bader charges (96 atoms): 707 s on 16 vCPUs (AMD EPYC).", "the phases, bands and saddle relaxed again in r²SCAN, in our DFT code, with steps from PET-MAD (96 atoms): 1,506 s on 8 vCPUs (AMD EPYC).", "tighter r²SCAN relaxations of the phases in our DFT code (96 atoms): 562 s on 8 vCPUs (Intel Xeon).", "r²SCAN single points in our DFT code, with a search for lower electronic states (96 atoms): 455 s on 16 vCPUs (AMD EPYC).", "the phases, bands and saddle relaxed again in PBEsol, in our DFT code, with steps from PET-MAD (96 atoms): 983 s on 8 vCPUs (AMD EPYC).", "tighter PBEsol relaxations of the phases in our DFT code (96 atoms): 515 s on 8 vCPUs (Intel Xeon).", "PBEsol single points in our DFT code, with a search for lower electronic states (96 atoms): 84 s on 16 vCPUs (AMD EPYC).", "the phases, bands and saddle relaxed again in LDA, in our DFT code, with steps from PET-MAD (96 atoms): 1,266 s on 8 vCPUs (AMD EPYC).", "tighter LDA relaxations of the phases in our DFT code (96 atoms): 731 s on 8 vCPUs (Intel Xeon).", "LDA single points in our DFT code, with a search for lower electronic states (96 atoms): 66 s on 16 vCPUs (AMD EPYC).", "HSE06 single points in our DFT code, with a search for lower electronic states (96 atoms): 75 s on one H200.", "r²SCAN+rVV10 single points in our DFT code, with a search for lower electronic states, 2 runs (96 atoms): 219 to 230 s each on 8 vCPUs (AMD EPYC).", "HSE06 single points in our DFT code, with a search for lower electronic states (96 atoms): 107 s on one H100."]}